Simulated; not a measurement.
{"fragment": "Ru(dmbd)(CO)2", "formula": "RuC8H10O2", "abbreviations": {"dmbd": "2,3-dimethylbutadiene, C6H10"}, "face": "Ru(10-11)", "about": "Part of a network of reactions for the thermal atomic layer deposition of Ru on itself. The slab was cut from the crystal at rev-vdW-DF2's lattice (a = 2.711, c = 4.276 Å), and is 6.5 Å thick, with its lowest 50% of atoms held. In rev-vdW-DF2 its surface energy is 10% above that of the lowest face that was tried, (0001). In rev-vdW-DF2's tests of this slab with Cl, CO and an adatom, a finer k-mesh than the energies' moved an energy of adsorption by up to 0.02 eV (1.0%), a wider cell (where the site was the same) by 0.008 eV (0.4%), and more held layers by 0.09 eV (4.8%), where the percentages are of those energies' mean size.", "method": "Plane-wave PAW DFT. rev-vdW-DF2 made the structures and vibrations, from starts that learned potentials proposed, and r²SCAN+rVV10, optB88-vdW and RPBE are single points on those structures. optB88-vdW is close kin to rev-vdW-DF2, so their agreement shows little, and RPBE has no dispersion, so it binds large fragments too weakly. A star marks what is adsorbed. Each fragment is alone in its cell on a clean face, where a film that grows is crowded and rough. Energies are electronic, with no zero-point energy unless they say so. The slab is Ru96, with its lowest 48 atoms held, in a cell of 1.59 nm² by 25 Å, with a dipole correction. Its k-mesh is 2×2 shifted for structures and 2×2 shifted for energies, which are extrapolated from a Gaussian smearing of 0.2 eV. Each energy had a search for lower electronic states. rev-vdW-DF2's also tested for a magnet, and the other methods have spin only where it found one. Free molecules and solids were relaxed in rev-vdW-DF2 too, in cells and meshes of their own, and each method has one cutoff for them and the slab. Atoms count as bonded within 1.22 times the sum of their covalent radii plus 0.1 Å, and hollows of different stacking aren't told apart. Wavenumbers are with the slab held still, so by the reduced mass the stretch of a bond to one of its atoms is too low, by up to about half where that atom is much the lighter.", "search": "The learned potential PET-MAD relaxed 112 starts, which were made by docking it at random sites. It then tried 96 changes to the lowest. Another learned potential relaxed 144 more starts. DFT relaxed 4 of the proposed structures.", "known_errors": ["Against 9 binding energies of H, O and small molecules on Ru, Rh and Ir, derived from measurements, the mean absolute error was 0.33 eV (29% of the mean size) in rev-vdW-DF2, 0.49 (43%) in r²SCAN+rVV10, 0.33 (29%) in optB88-vdW and 0.29 (25%) in RPBE. In rev-vdW-DF2, all of them were too strong. RPBE's error is mostly that of NH₃ and two alkanes, which it binds too weakly or not at all. In rev-vdW-DF2, 7 differences between them of over 0.2 eV (0.61 on average) were 25% off, and 100% had the right sign. So rev-vdW-DF2 missed our pass mark (0.2 eV and 25%, with differences under 50% off and 85% right in sign). Trends between faces are barely tested. No measured case had a halogen, a precursor or a large ligand, or was on Mo or a compound.", "In all 26 whole reactions that were checked against tabulated enthalpies (of metal halides, carbonyls and RuO₄), all four methods put the way from the gaseous precursor to the film too far uphill, by a mean 1.6 to 1.9 eV a molecule (47% to 57% of the mean size). Their spread doesn't show this error, and how it's shared among the steps is unknown.", "A random 75 early fragments were searched again, about three times as hard and from another seed. In rev-vdW-DF2 that found a state over 0.1 eV lower (3% of a mean formation energy) in 6 of them, by at most 0.8 eV. The larger ones among them had had about 50 to 65 starts on PET-MAD, where later ones have 112."], "first_starts_that_became_something_else_on_PET-MAD": {"Ru(dmbd)(CO)* + CO*": 12, "RuH(CH3C(CH)C(CH2)CH3)(CO)2*": 3, "Ru(CH3C(CH)C(CH2)CH3)(CO)2* + H*": 2, "RuOC(CO)* + dmbd*": 1, "others": 1}, "formation_energy_eV": {"reaction": "Ru(solid) + 8 CH4(g) + 2 H2O(g) → Ru(dmbd)(CO)2* + 13 H2(g)", "rev-vdW-DF2": 5.59, "r²SCAN+rVV10": 6.18, "optB88-vdW": 5.54, "RPBE": 8.76, "range": "3.22 eV, 49% of their mean size (0.64 eV without RPBE)", "signs": "agree"}, "in_rev-vdW-DF2": {"bonded": "Ru to 4 Ru; C to 3 Ru; O to 1 Ru; C to 2 Ru; O to 2 Ru", "bonds_to_the_slab_Å": {"Ru1–Ru(s)": [2.66, 2.66, 2.74, 2.82], "C18–Ru(s)": [2.08, 2.26, 2.52], "O19–Ru(s)": [2.18], "C20–Ru(s)": [2.03, 2.04], "O21–Ru(s)": [2.2, 2.31]}, "own_bonds_Å": {"Ru1–C2": 2.19, "Ru1–C5": 2.23, "C2–C5": 1.43, "C5–C6": 1.5, "Ru1–C10": 2.26, "C5–C10": 1.44, "Ru1–C11": 2.23, "C10–C11": 1.43, "C10–C14": 1.5, "Ru1–C18": 1.99, "C18–O19": 1.25, "Ru1–C20": 2.11, "C20–O21": 1.31}, "bader_charge_e": -1.0, "bader_charges_e": {"Ru1": 0.55, "C2": -0.11, "C5": -0.06, "C6": 0.04, "C10": -0.07, "C11": -0.18, "C14": 0.02, "C18": 0.43, "O19": -1.08, "C20": 0.25, "O21": -1.06}, "work_function_eV": {"clean": 5.2, "with_it": 4.55}, "d_band_centre_of_the_bonded_atoms_when_clean_eV": -1.38, "largest_move_of_a_slab_atom_Å": 0.13, "wavenumbers_cm-1": "44 59 67 104 121 135 155 163 176 187 212 231 289 295 312 323 333 358 366 408 421 435 440 467 487 494 543 580 702 721 778 885 891 927 969 978 985 1001 1016 1164 1171 1258 1325 1356 1369 1390 1411 1418 1425 1441 1446 1450 1467 2915 2940 2952 2976 3010 3016 3035 3045 3078 3113", "poses_and_their_eV_above_it_on_the_structures_mesh": [["Ru to 4 Ru; C to 3 Ru; O to 1 Ru; C to 2 Ru; O to 2 Ru", 0.0], ["Ru to 4 Ru; C to 3 Ru (×2); O to 1 Ru; C to 1 Ru", 0.04], ["Ru to 4 Ru; C to 3 Ru (×2); C to 1 Ru; O to 1 Ru", 0.04], ["Ru to 4 Ru; C to 2 Ru; O to 1 Ru; C to 1 Ru", 0.26]], "structure_Å": "Ru1 0.00 0.00 1.83; C2 0.67 -0.35 3.90; H3 1.74 -0.28 4.09; H4 0.22 -1.30 4.19; C5 -0.09 0.86 3.89; C6 0.52 2.16 4.33; H7 0.21 3.01 3.71; H8 1.62 2.10 4.30; H9 0.22 2.36 5.37; C10 -1.43 0.78 3.39; C11 -1.90 -0.48 2.90; H12 -2.90 -0.48 2.45; H13 -1.65 -1.43 3.39; C14 -2.31 2.00 3.31; H15 -2.73 2.20 4.32; H16 -1.78 2.90 2.98; H17 -3.16 1.83 2.63; C18 1.12 -1.61 1.52; O19 1.98 -2.29 2.12; C20 1.25 1.57 1.20; O21 2.08 2.51 1.58; Ru(s) 1.73 0.15 -0.18; Ru(s) 0.00 -1.96 -0.20; Ru(s) -0.35 1.90 0.01; Ru(s) -2.08 -0.26 0.07; Ru(s) 2.64 -2.39 0.05; Ru(s) 3.46 2.24 -0.24; Ru(s) 1.40 3.97 0.08"}, "run_times": ["a search for a fragment's poses with the learned potential PET-MAD (117 atoms): 1,159 s on 16 vCPUs (Intel Xeon).", "relaxations with a learned potential, and not DFT (117 atoms): 49 s on one shared H100.", "rev-vdW-DF2 relaxation of a slab, 5 runs (96 to 117 atoms): 107 to 877 s each on 16 vCPUs (AMD EPYC, Intel Xeon).", "rev-vdW-DF2 single point on a slab, with a search for lower electronic states, 4 runs (96 to 117 atoms): 45 to 1,102 s each on 16 vCPUs (AMD EPYC, Intel Xeon).", "r²SCAN+rVV10 single point on a slab, with a search for lower electronic states, 2 runs (96 to 117 atoms): 237 to 422 s each on 16 vCPUs (AMD EPYC, Intel Xeon).", "optB88-vdW single point on a slab, with a search for lower electronic states, 2 runs (96 to 117 atoms): 58 to 278 s each on 16 vCPUs (AMD EPYC, Intel Xeon).", "RPBE single point on a slab, with a search for lower electronic states, 2 runs (96 to 117 atoms): 39 to 56 s each on 16 vCPUs (AMD EPYC).", "rev-vdW-DF2 force constants of an adsorbate by finite differences in the DFT code, 4 runs (117 atoms): 996 to 2,323 s each on 16 vCPUs (AMD EPYC, Intel Xeon)."]}